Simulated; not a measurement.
{"material": "amorphous Sc₂O₃ on monolayer WS₂", "family": "amorphous insulators on monolayer channels", "design": {"channel": "WS2", "host": "Sc", "guest": null, "share": 0.3, "nitrogen": 0}, "what": "one periodic stack of amorphous Sc₂O₃ and monolayer WS₂, with two interfaces", "formula": "Sc46W12H8O73S24", "method": "A stack is periodic, with one perfect trigonal prismatic sheet of 12 formula units between the two faces of a film of the insulator. The film was melted and quenched alone by the learned potential PET-MAD, with every mass set to 25 u, and four hydrogens on each face, which extra anions balance (two H₂O in an oxide). Restraints kept it within 21 Å, the anions apart, and each hydrogen on an anion near its face. That potential, with D3's dispersion, laid the sheet on the film and set the stack's height. Then r²SCAN+rVV10 relaxed its atoms for up to about eight steps at Γ, and r²SCAN at one other k-point lined up the sheet and the film's middle by the potentials at their atoms. The insulator's edges are medians over 6 cells of the glass alone, which PET-MAD quenched and r²SCAN relaxed. They are from PBE0 with 1/ε∞ of exact exchange, in one snapshot of PET-MAD's zero-point and 300 K vibrations. The sheet is cut from the 2H crystal, as r²SCAN+rVV10 relaxes that. Its edges are the free sheet's in HSE06, each moved as spin–orbit coupling moves r²SCAN's. The code is our DFT code, but for the crystal, the spin–orbit shifts and the glass's ε∞, which are VASP's.", "check_against_measurements": {"summary": "This method failed its check, against 20 barriers for holes by photoemission on MoS₂ and WS₂ of one or more layers. A change of insulator was 1.31 eV off (root mean square), where 0.5 was allowed and predicting no change gives 1.28. The values were 1.0 eV off, and the worst, one each of TiO₂ and ZnO, 2.5 eV. Three changes of channel on silica were 0.95 eV off, against 0.57. Six conduction edges by internal photoemission were from 0.4 eV too low to 1.4 eV too high. These figures are from before hydrogen was tethered to the anions in the melt. The channel's gap, which the barrier for electrons subtracts, is unchecked, as are the density, the permittivity and the bonds.", "properties": {}}, "caveats": ["The barriers rest on the dipoles of the film's faces, which the potential and the assumed amount of hydrogen set, and the standard errors leave that out. The potential feels no long-range field, and nothing keeps a film unpolarised. So a stack's barriers are for the film's middle, between faces whose own can differ by 2 eV. An insulator that is grown on a sheet may meet it quite differently, and its screening of the sheet's gap isn't included.", "A stack has a gap if r²SCAN gives it over 0.3 eV at its one k-point. The others are averaged in, and the mean is unsound if they are the majority.", "By our own rule, a cell is partly crystallised if its cations' strongest Bragg peak is over half a perfect crystal's. Glassy ones have 0.15 to 0.4 of it, and some lie between.", "The hybrid's gaps of these glasses can miss those of real films by about 2 eV either way. Silica's is 9.9 eV against a measured 8.9 (Afanas'ev and Stesmans, 2000).", "The quick quench leaves defects in some films, such as molecules of water, or silicon with under four anions."], "this_stack": {"electron_barrier_ev": 2.319, "hole_barrier_ev": 1.368, "r2scan_gap_at_one_k_point_ev": 2.431}, "mean_of_all_stacks": {"electron_barrier_ev": 2.327, "hole_barrier_ev": 1.36, "percent_with_a_gap": 100.0}, "partly_crystallised": false, "strongest_bragg_peak_of_the_cations": 0.324, "closest_pair_across_without_hydrogen": {"atoms": "S–O", "angstrom": 3.1}, "hydrogens_on_no_anion": 0, "oxygens_with_two_or_more_hydrogens": 0, "quench_ps": 14.7, "structure_from_learned_potential": {"lattice_angstrom": [[10.97, 0.0, 0.0], [-5.485, 9.5, 0.0], [0.0, 0.0, 23.666]], "sites_fractional": [["W", 0.1552, 0.651, 0.0571], ["S", 0.8228, 0.3185, 0.99], ["S", 0.8216, 0.318, 0.1222], ["W", 0.3223, 0.9848, 0.056], ["S", 0.9876, 0.6519, 0.9915], ["S", 0.9877, 0.6511, 0.1224], ["W", 0.1551, 0.1507, 0.0563], ["S", 0.8227, 0.8186, 0.99], ["S", 0.8218, 0.8182, 0.1222], ["W", 0.3231, 0.4846, 0.0569], ["S", 0.9887, 0.1513, 0.9905], ["S", 0.9885, 0.1514, 0.1223], ["W", 0.4887, 0.8175, 0.0565], ["S", 0.156, 0.4837, 0.9916], ["S", 0.1553, 0.4843, 0.1226], ["W", 0.4895, 0.3179, 0.0559], ["S", 0.1562, 0.9846, 0.9901], ["S", 0.1563, 0.9853, 0.1224], ["W", 0.6559, 0.6516, 0.0559], ["S", 0.3224, 0.3177, 0.9908], ["S", 0.3225, 0.3178, 0.1221], ["W", 0.8221, 0.9844, 0.0562], ["S", 0.4883, 0.6511, 0.9904], ["S", 0.4896, 0.6517, 0.1224], ["W", 0.6555, 0.1518, 0.0559], ["S", 0.3214, 0.8165, 0.9911], ["S", 0.3223, 0.8186, 0.1224], ["W", 0.8209, 0.4838, 0.0563], ["S", 0.4887, 0.1509, 0.9898], ["S", 0.489, 0.1516, 0.122], ["W", 0.9888, 0.8193, 0.0566], ["S", 0.6559, 0.4845, 0.9896], ["S", 0.6545, 0.485, 0.1216], ["W", 0.9881, 0.3173, 0.0566], ["S", 0.6547, 0.984, 0.9904], ["S", 0.6554, 0.9851, 0.122], ["Sc", 0.5898, 0.161, 0.6661], ["O", 0.927, 0.5854, 0.4672], ["O", 0.7235, 0.7067, 0.4431], ["Sc", 0.3389, 0.3322, 0.7973], ["Sc", 0.2123, 0.037, 0.4096], ["Sc", 0.2858, 0.4916, 0.6223], ["Sc", 0.0271, 0.5056, 0.5229], ["O", 0.5416, 0.0241, 0.3452], ["Sc", 0.1732, 0.7757, 0.6269], ["Sc", 0.4649, 0.3769, 0.6664], ["O", 0.5818, 0.985, 0.5224], ["Sc", 0.6518, 0.6754, 0.7174], ["O", 0.0154, 0.6517, 0.5731], ["O", 0.4619, 0.9374, 0.6624], ["Sc", 0.7367, 0.1997, 0.5165], ["O", 0.7272, 0.3832, 0.3761], ["Sc", 0.2341, 0.8027, 0.836], ["O", 0.5708, 0.5162, 0.351], ["Sc", 0.9051, 0.5558, 0.8329], ["O", 0.1033, 0.6084, 0.8815], ["O", 0.2535, 0.3774, 0.3262], ["O", 0.7178, 0.5255, 0.5483], ["Sc", 0.7662, 0.9841, 0.7116], ["O", 0.7397, 0.1017, 0.6449], ["Sc", 0.1597, 0.4717, 0.8356], ["O", 0.2716, 0.6578, 0.6649], ["O", 0.0696, 0.3142, 0.4031], ["Sc", 0.7108, 0.5058, 0.4488], ["O", 0.6792, 0.0714, 0.8534], ["Sc", 0.5039, 0.0871, 0.833], ["O", 0.8962, 0.6875, 0.3523], ["O", 0.6605, 0.3782, 0.6714], ["Sc", 0.7408, 0.5191, 0.3159], ["O", 0.3356, 0.156, 0.5397], ["O", 0.7381, 0.3651, 0.8405], ["O", 0.9024, 0.1559, 0.7519], ["Sc", 0.0049, 0.183, 0.4739], ["O", 0.7867, 0.6625, 0.6496], ["O", 0.5365, 0.7367, 0.5453], ["Sc", 0.3875, 0.3683, 0.3829], ["O", 0.3963, 0.1904, 0.3559], ["O", 0.9946, 0.0861, 0.6465], ["O", 0.2026, 0.402, 0.7638], ["O", 0.049, 0.7682, 0.8079], ["O", 0.4933, 0.3981, 0.4622], ["O", 0.4441, 0.2243, 0.805], ["O", 0.1895, 0.149, 0.7635], ["Sc", 0.9013, 0.8781, 0.6295], ["Sc", 0.0929, 0.2253, 0.7157], ["Sc", 0.9588, 0.7664, 0.5194], ["O", 0.2607, 0.302, 0.6549], ["O", 0.3902, 0.6946, 0.3356], ["Sc", 0.9337, 0.2148, 0.6064], ["Sc", 0.5383, 0.3273, 0.5404], ["Sc", 0.8918, 0.3303, 0.3892], ["Sc", 0.7138, 0.8931, 0.4935], ["O", 0.7859, 0.5852, 0.772], ["O", 0.3126, 0.4285, 0.8673], ["O", 0.8472, 0.0908, 0.5353], ["Sc", 0.6401, 0.3705, 0.7674], ["Sc", 0.109, 0.5235, 0.7176], ["O", 0.0763, 0.3772, 0.6584], ["O", 0.8777, 0.3641, 0.5788], ["O", 0.2128, 0.8649, 0.3521], ["Sc", 0.3707, 0.7133, 0.4993], ["Sc", 0.8899, 0.8557, 0.3849], ["O", 0.3641, 0.5273, 0.4317], ["O", 0.0812, 0.9185, 0.5808], ["O", 0.6418, 0.2937, 0.4778], ["O", 0.8657, 0.0035, 0.4317], ["O", 0.6521, 0.1884, 0.7521], ["O", 0.2191, 0.2137, 0.4393], ["O", 0.9366, 0.3333, 0.4777], ["O", 0.3978, 0.1636, 0.6721], ["O", 0.816, 0.8161, 0.5477], ["O", 0.591, 0.8132, 0.7463], ["O", 0.2578, 0.6616, 0.7853], ["Sc", 0.5673, 0.6838, 0.3876], ["Sc", 0.4081, 0.7989, 0.7283], ["Sc", 0.3915, 0.863, 0.3855], ["O", 0.0372, 0.5199, 0.3567], ["O", 0.5743, 0.179, 0.5779], ["O", 0.9807, 0.4531, 0.7875], ["Sc", 0.2841, 0.0478, 0.735], ["Sc", 0.4094, 0.0195, 0.528], ["O", 0.2331, 0.5266, 0.5392], ["Sc", 0.3147, 0.3836, 0.5002], ["Sc", 0.7173, 0.0139, 0.3648], ["O", 0.0694, 0.0231, 0.3496], ["O", 0.0509, 0.8655, 0.4457], ["Sc", 0.575, 0.9109, 0.6026], ["Sc", 0.6318, 0.6439, 0.5852], ["O", 0.8762, 0.1822, 0.3278], ["Sc", 0.0504, 0.6846, 0.3985], ["O", 0.9897, 0.2937, 0.8679], ["O", 0.7472, 0.4644, 0.2417], ["O", 0.3636, 0.9554, 0.8837], ["O", 0.1281, 0.2447, 0.5466], ["Sc", 0.569, 0.1819, 0.402], ["Sc", 0.1914, 0.1333, 0.596], ["Sc", 0.8359, 0.5121, 0.623], ["O", 0.7244, 0.1466, 0.4257], ["O", 0.2326, 0.6894, 0.434], ["O", 0.1386, 0.8881, 0.6885], ["Sc", 0.8269, 0.2419, 0.8073], ["O", 0.4388, 0.4349, 0.5722], ["O", 0.371, 0.9404, 0.7735], ["O", 0.6965, 0.844, 0.6396], ["O", 0.8588, 0.8597, 0.7226], ["O", 0.0001, 0.6083, 0.6827], ["O", 0.4944, 0.5812, 0.6572], ["O", 0.386, 0.0143, 0.4416], ["O", 0.3112, 0.8227, 0.5563], ["Sc", 0.214, 0.5155, 0.3755], ["Sc", 0.0671, 0.2011, 0.3371], ["Sc", 0.9592, 0.7468, 0.7327], ["O", 0.5076, 0.4551, 0.7472], ["O", 0.7197, 0.837, 0.3418], ["O", 0.538, 0.8294, 0.4317], ["H", 0.1808, 0.8695, 0.3149], ["H", 0.3969, 0.1671, 0.3168], ["H", 0.4028, 0.6962, 0.2954], ["H", 0.7589, 0.4382, 0.2046], ["H", 0.6867, 0.0333, 0.889], ["H", 0.1004, 0.6054, 0.9222], ["H", 0.9916, 0.2312, 0.896], ["H", 0.3314, 0.4153, 0.906]]}, "structure_after_r2scan": {"lattice_angstrom": [[10.97, 0.0, 0.0], [-5.485, 9.5, 0.0], [0.0, 0.0, 23.666]], "sites_fractional": [["W", 0.0985, 0.6161, 0.0645], ["S", 0.7651, 0.2825, 0.9976], ["S", 0.765, 0.2823, 0.1302], ["W", 0.2655, 0.9498, 0.0642], ["S", 0.9311, 0.6156, 0.9979], ["S", 0.9313, 0.6158, 0.1305], ["W", 0.0982, 0.1155, 0.0643], ["S", 0.7649, 0.7823, 0.9979], ["S", 0.7653, 0.7826, 0.1306], ["W", 0.2654, 0.4495, 0.0649], ["S", 0.9316, 0.1156, 0.9978], ["S", 0.9315, 0.1156, 0.1306], ["W", 0.4317, 0.7826, 0.0644], ["S", 0.0991, 0.4488, 0.9986], ["S", 0.0978, 0.449, 0.1309], ["W", 0.4324, 0.2829, 0.0646], ["S", 0.0989, 0.9493, 0.9977], ["S", 0.0984, 0.9491, 0.1306], ["W", 0.5984, 0.6156, 0.0643], ["S", 0.2656, 0.2827, 0.9985], ["S", 0.2649, 0.2821, 0.1309], ["W", 0.7649, 0.949, 0.0642], ["S", 0.4316, 0.6159, 0.9982], ["S", 0.4323, 0.6163, 0.1309], ["W", 0.5982, 0.116, 0.0641], ["S", 0.2657, 0.7834, 0.9984], ["S", 0.2651, 0.7829, 0.1308], ["W", 0.7645, 0.4489, 0.0643], ["S", 0.4319, 0.1168, 0.998], ["S", 0.4322, 0.116, 0.1308], ["W", 0.9319, 0.7827, 0.0641], ["S", 0.5981, 0.449, 0.9978], ["S", 0.5988, 0.4496, 0.1308], ["W", 0.9314, 0.2821, 0.0642], ["S", 0.598, 0.9491, 0.9978], ["S", 0.5986, 0.9495, 0.1305], ["Sc", 0.6065, 0.1718, 0.6635], ["O", 0.9453, 0.5987, 0.4646], ["O", 0.7405, 0.7196, 0.4392], ["Sc", 0.3541, 0.3385, 0.7961], ["Sc", 0.2304, 0.0488, 0.4066], ["Sc", 0.3016, 0.4991, 0.6181], ["Sc", 0.0425, 0.5179, 0.5205], ["O", 0.5617, 0.0404, 0.342], ["Sc", 0.1892, 0.7818, 0.6251], ["Sc", 0.4804, 0.3846, 0.665], ["O", 0.5952, 0.9961, 0.5206], ["Sc", 0.6667, 0.6822, 0.7152], ["O", 0.0298, 0.6628, 0.5709], ["O", 0.4774, 0.9472, 0.6609], ["Sc", 0.7493, 0.2113, 0.5151], ["O", 0.7442, 0.3997, 0.3753], ["Sc", 0.2498, 0.8094, 0.8351], ["O", 0.5874, 0.5316, 0.3452], ["Sc", 0.9211, 0.5654, 0.8297], ["O", 0.1153, 0.6149, 0.8811], ["O", 0.2672, 0.3893, 0.3243], ["O", 0.7311, 0.536, 0.5452], ["Sc", 0.7812, 0.9908, 0.7093], ["O", 0.7538, 0.1099, 0.642], ["Sc", 0.1741, 0.4796, 0.8329], ["O", 0.2879, 0.6668, 0.6625], ["O", 0.0915, 0.3401, 0.4053], ["Sc", 0.7289, 0.5194, 0.4477], ["O", 0.6957, 0.0784, 0.8504], ["Sc", 0.5192, 0.0941, 0.8319], ["O", 0.9128, 0.6994, 0.3486], ["O", 0.6759, 0.3887, 0.6696], ["Sc", 0.7563, 0.5294, 0.3138], ["O", 0.3485, 0.1666, 0.5356], ["O", 0.7554, 0.3746, 0.8385], ["O", 0.9185, 0.1651, 0.749], ["Sc", 0.0181, 0.1974, 0.4726], ["O", 0.8033, 0.6734, 0.6473], ["O", 0.5531, 0.7487, 0.5421], ["Sc", 0.4067, 0.3826, 0.3783], ["O", 0.4143, 0.203, 0.3532], ["O", 0.0092, 0.0957, 0.6439], ["O", 0.218, 0.4094, 0.7619], ["O", 0.0661, 0.7751, 0.8047], ["O", 0.5077, 0.4082, 0.4578], ["O", 0.4603, 0.2322, 0.8044], ["O", 0.2078, 0.1584, 0.7603], ["Sc", 0.9161, 0.8882, 0.6262], ["Sc", 0.1093, 0.2336, 0.713], ["Sc", 0.9759, 0.7796, 0.5165], ["O", 0.2771, 0.3099, 0.6513], ["O", 0.4103, 0.7109, 0.3321], ["Sc", 0.9471, 0.2255, 0.6046], ["Sc", 0.5496, 0.3382, 0.5366], ["Sc", 0.9104, 0.3464, 0.3885], ["Sc", 0.7306, 0.9054, 0.4903], ["O", 0.8017, 0.5931, 0.769], ["O", 0.3239, 0.4337, 0.8666], ["O", 0.8611, 0.1006, 0.533], ["Sc", 0.6546, 0.3781, 0.7656], ["Sc", 0.125, 0.5315, 0.7151], ["O", 0.0942, 0.3863, 0.6559], ["O", 0.8922, 0.3749, 0.5777], ["O", 0.232, 0.8801, 0.3495], ["Sc", 0.3879, 0.7275, 0.4959], ["Sc", 0.9074, 0.8685, 0.3808], ["O", 0.3847, 0.5434, 0.4273], ["O", 0.0951, 0.9302, 0.5777], ["O", 0.6581, 0.307, 0.4759], ["O", 0.886, 0.0196, 0.428], ["O", 0.6687, 0.1984, 0.75], ["O", 0.2301, 0.2263, 0.4319], ["O", 0.9469, 0.3439, 0.4772], ["O", 0.4159, 0.1732, 0.6717], ["O", 0.8304, 0.8263, 0.5447], ["O", 0.606, 0.8207, 0.7437], ["O", 0.2728, 0.6688, 0.7838], ["Sc", 0.5854, 0.6991, 0.3832], ["Sc", 0.423, 0.8072, 0.7264], ["Sc", 0.4111, 0.8784, 0.3818], ["O", 0.0532, 0.5342, 0.3536], ["O", 0.5878, 0.1923, 0.5756], ["O", 0.9969, 0.4609, 0.7854], ["Sc", 0.3002, 0.054, 0.733], ["Sc", 0.4235, 0.0299, 0.5258], ["O", 0.2491, 0.5396, 0.5353], ["Sc", 0.3294, 0.3991, 0.4947], ["Sc", 0.7375, 0.0305, 0.3624], ["O", 0.0883, 0.0314, 0.3458], ["O", 0.0675, 0.8779, 0.4427], ["Sc", 0.5902, 0.9201, 0.6006], ["Sc", 0.6463, 0.6541, 0.5822], ["O", 0.901, 0.2006, 0.3286], ["Sc", 0.0688, 0.6997, 0.3952], ["O", 0.0044, 0.3008, 0.8666], ["O", 0.754, 0.4444, 0.2416], ["O", 0.3818, 0.9607, 0.8838], ["O", 0.1448, 0.2596, 0.5433], ["Sc", 0.5859, 0.1959, 0.3997], ["Sc", 0.2044, 0.1445, 0.5919], ["Sc", 0.8503, 0.5221, 0.6205], ["O", 0.7402, 0.1599, 0.4239], ["O", 0.2517, 0.7046, 0.4302], ["O", 0.1553, 0.8962, 0.6856], ["Sc", 0.8434, 0.2509, 0.8047], ["O", 0.4514, 0.448, 0.5673], ["O", 0.387, 0.9478, 0.773], ["O", 0.711, 0.8523, 0.6371], ["O", 0.8739, 0.8686, 0.7202], ["O", 0.0156, 0.6159, 0.6802], ["O", 0.5099, 0.5887, 0.6546], ["O", 0.4045, 0.0268, 0.4393], ["O", 0.3254, 0.8324, 0.5538], ["Sc", 0.2321, 0.5316, 0.3717], ["Sc", 0.0888, 0.2135, 0.343], ["Sc", 0.9749, 0.7553, 0.7295], ["O", 0.5215, 0.4624, 0.7456], ["O", 0.7388, 0.8532, 0.3381], ["O", 0.5579, 0.8451, 0.4286], ["H", 0.1978, 0.8918, 0.3137], ["H", 0.4147, 0.177, 0.3144], ["H", 0.426, 0.7166, 0.292], ["H", 0.7915, 0.3844, 0.2322], ["H", 0.7008, 0.0291, 0.883], ["H", 0.1102, 0.6042, 0.9215], ["H", 0.0096, 0.2296, 0.8883], ["H", 0.3409, 0.4214, 0.9055]]}, "definitions": "The barrier for holes is the channel's valence edge less the insulator's, and that for electrons is the insulator's conduction edge less the channel's. By our own rule, the glass's valence edge passes over one filled level for every 20 anions, which in oxides usually puts it 0.2 to 0.7 eV under the highest, and with nitrogen can put it further. Its conduction edge passes over up to as many empty levels that are spread over fewer than ten atoms.", "run_times": ["r²SCAN and HSE06 on the channel in our DFT code, 2 runs (3 to 12 atoms): 22 to 28 s each on 16 vCPUs (AMD EPYC, Intel Xeon).", "melt, quench and vibrations of the glass with PET-MAD, 6 runs (105 atoms): 959 to 2,937 s each on 4 vCPUs (AMD EPYC, Intel Xeon).", "r²SCAN relaxation of the glass in our DFT code, 6 runs (105 atoms): 75 to 466 s each on 16 vCPUs (AMD EPYC, Intel Xeon).", "levels of the glass in our DFT code, once with HSE06 and twice with dielectric-dependent PBE0, 6 runs (105 atoms): 253 to 497 s each on 16 vCPUs (AMD EPYC).", "melt and quench of the film with PET-MAD, 16 runs (127 atoms): 1,315 to 2,535 s each on 4 vCPUs (AMD EPYC, Intel Xeon).", "relaxation of the sheet on the film with PET-MAD and D3, 16 runs (163 atoms): 338 to 581 s each on 4 vCPUs (AMD EPYC).", "r²SCAN+rVV10 relaxation of the stack in our DFT code, 16 runs (163 atoms): 59 to 122 s each on 16 vCPUs (AMD EPYC, Intel Xeon)."]}